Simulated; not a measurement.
{"formula": "NbS2", "space_group": "P-6m2", "property": "one free layer's structure and bands, and the energy to peel it off the crystal", "method": {"name": "r²SCAN+rVV10", "program": "dft", "known_error": "Layers with moments or a Hubbard U are all but untested against measurement, and in our tests of r²SCAN+rVV10 on others its exfoliation energies lay within the wide scatter of measurements for three crystals and 35% under the one measurement for a fourth, and of gapless layers only graphene has been compared, whose work function it put 0.3 eV too low."}, "notes": ["The layer's values leave out spin–orbit coupling.", "The free layer keeps the order of spins that it has within the crystal, and no other was tried.", "r²SCAN can give a metal moments that the real one lacks, so the layer's may be false, and so may the bands that it has with them.", "The shortest contact between the crystal's layers is S–S.", "The layer was relaxed with about 14 Å of vacuum between its images, keeping its symmetry, and wasn't tested for distortions or unstable vibrations. Its cell is converged to about 0.3% by its stress, with any steps made between relaxations in fixed cells.", "The space group and the ground state are the bulk crystal's, as are the sizes of the errors in the later notes, though their warnings about the method hold for the layer too.", "The remaining notes are on the crystal's structure and ground state.", "r²SCAN+rVV10 can give a metal moments that are too large, or that the real one lacks, and can choose the wrong order."], "caution": "The crystal's structure or ground state is in some doubt; see the notes after the results.", "values": {"exfoliation_energy_meV_per_Å2": 22.9, "exfoliation_energy_meV_per_atom": 74, "layer_band_gap_eV": 0.0, "layer_work_function_eV": 6.02, "layer_magnetic_order": "ferromagnetic", "layer_net_moment_μB_per_formula_unit": 0.87, "layer_thickness_between_outermost_nuclei_Å": 3.12, "layer_strain_when_freed_percent": 0.0, "layer_spacing_in_the_crystal_Å": 6.09, "shortest_contact_between_layers_Å": 3.51}, "structure": {"free_layer": {"layer_group_in_its_standard_setting": "p-6m2", "cell": {"a": 3.344, "b": 3.344, "gamma": 120.0}, "columns": ["element", "x", "y", "height_Å", "moment_within_its_sphere_μB"], "atoms": [["Nb", 0.0, 0.0, 0.0, 0.47], ["S", 0.6667, 0.3333, -1.56, 0.02], ["S", 0.6667, 0.3333, 1.56, 0.02]], "relaxed_in": "r²SCAN+rVV10"}, "bulk_crystal": {"cell": {"a": 3.344, "c": 24.343}, "sites": [["Nb", "1a", 0, 0, 0], ["Nb", "1d", "1/3", "2/3", 0.5], ["Nb", "2g", 0, 0, 0.2484], ["S", "2g", 0, 0, 0.4359], ["S", "2h", "1/3", "2/3", 0.064], ["S", "2i", "2/3", "1/3", 0.1845], ["S", "2i", "2/3", "1/3", 0.3126]], "relaxed_in": "r²SCAN+rVV10", "starting_structure": "a guess, made by putting other elements into another crystal's structure, and relaxing or resizing it with learned potentials"}}, "ground_state": {"method": "r²SCAN+rVV10", "program": "dft", "energy_above_hull_meV_per_atom": 0, "magnetic_order": "ferromagnetic", "kind_of_order_is_decided_in_this_method": false}, "notes_on_the_results": {"notes": ["The remaining notes are on the crystal's structure and ground state.", "The magnetic order is undecided, since the lowest states are too close to rank with confidence."]}, "run_times": {"this_property": ["r²SCAN+rVV10 single point, 6 runs (12 atoms, 867 k-points, spin-polarised): 12 to 85 s each on 16 vCPUs, summing to 5.0 min.", "r²SCAN+rVV10 single point, 4 runs (3 atoms, 289 k-points, spin-polarised, cell with vacuum): 11 to 16 s each on 4 vCPUs (Intel Xeon), summing to 49 s.", "r²SCAN+rVV10 relaxation in a fixed cell, 6 runs (3 atoms, 289 k-points, spin-polarised, cell with vacuum): from 12 s (2 steps) to 15 s (4 steps) on 4 vCPUs (Intel Xeon), summing to 86 s.", "r²SCAN+rVV10 single point with band energies (3 atoms, 289 k-points, bands at 138 k-points, spin-polarised, cell with vacuum): 7 s on 16 vCPUs (Intel Xeon).", "r²SCAN+rVV10 single point with band energies, 2 runs (3 atoms, 289 k-points, spin-polarised, cell with vacuum): 17 s (bands at 77 k-points) and 25 s (bands at 112 k-points) on 4 vCPUs (Intel Xeon).", "Together these used 94 vCPU-minutes."]}}